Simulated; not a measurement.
{"formula": "FeAl2TeO8", "space_group": "Cmmm", "property": "phonon spectrum", "method": {"name": "harmonic phonons by finite displacements in r²SCAN+U", "program": "The DFT code for the forces and phonopy 4.13 for the interpolation, with our own scripts for the force constants and sums", "known_error": "In our tests of r²SCAN on magnetic insulators, mostly with a U, the highest optical frequency at Γ, without any longitudinal shift, was typically 1% from the measured one and at worst 35% (17 crystals), and the entropy, which lacks the spins' part, up to 22% too low (4)."}, "notes": ["The force constants are from frozen waves at 8 distinct wavevectors, on a superlattice that is at least 8 Å across.", "Its magnetic state has less symmetry than its space group, as has any distortion that comes with it, which can split modes, and where it makes two kinds of one named point, the softer is listed.", "The LO–TO splitting is from Born charges and ε∞ found by perturbation theory with PBEsol+U, on the crystal as relaxed in PBEsol+U, with a U of 3.5 eV on Fe, so the longitudinal modes and the highest frequency are less sure than the rest.", "On a superlattice under 10 Å across the displacements may be off by 5% or more, since it has few of the long waves on which they rest.", "The sums over the modes are given whether or not the crystal survives to each temperature, and leave out anharmonicity, thermal expansion and the spins' part.", "An instability between the calculated wavevectors could be missed, as could a weak one to a uniform strain.", "The Debye temperature is that of a Debye spectrum with the same mean frequency, and can lie far from the usual one, which rests on the sound waves.", "The dispersion's lines are in the reciprocal axes of the conventional cell, and run from Γ up to the wave that doubles the primitive cell. A point with * is interpolated, which is least sure for the lowest branches, and can make a real mode imaginary. At ζ = 0 the longitudinal modes have their shift for that direction. On a superlattice under 10 Å across, a low mode with * can be off by half or more, as one was in our test of HfVGe. The moments make some equivalent directions unlike. Each line is only one of those, and its indices don't say which.", "Wavevectors q are in the reciprocal axes of the conventional cell.", "The values leave out spin–orbit coupling.", "The remaining notes are on the crystal's structure and ground state.", "In our tests on oxides, the gap in r²SCAN with a U missed measured ones by 0.5 eV on average, and was about as often too wide as too narrow.", "r²SCAN+U can choose the wrong magnetic order, or give one to a crystal that really has none."], "structure": {"cell": {"a": 6.142, "b": 6.376, "c": 5.813}, "sites": [["Fe", "2a", 0, 0, 0], ["Al", "4l", 0, 0.5, 0.2406], ["Te", "2d", 0, 0, 0.5], ["O", "4g", 0.3005, 0, 0], ["O", "4h", 0.3105, 0, 0.5], ["O", "8n", 0, 0.1952, 0.2476]], "relaxed_in": "r²SCAN+U (U = 2.5 eV on Fe)", "starting_structure": "a calculated one from the Alexandria database"}, "values": {"has_imaginary_modes": false, "highest_frequency_cm-1": 857, "optical_frequencies_at_gamma_cm-1": [163, 231, 258, 262, 300, 318, 338, 343, 350, 352, 362, 369, 388, 431, 463, 484, 492, 507, 509, 533, 550, 586, 601, 610, 618, 642, 645, 671, 715, 718, 760, 764, 834], "frequencies_at_zone_boundary_cm-1": {"q = (0, 0, 1/2)": [128, 137, 167, 181, 234, 234, 247, 300, 321, 323, 338, 352, 352, 379, 408, 416, 423, 434, 439, 448, 527, 533, 545, 562, 587, 595, 602, 653, 662, 668, 706, 729, 747, 760, 789, 832], "q = (1, 0, 0)": [135, 146, 154, 201, 244, 248, 286, 301, 312, 320, 324, 333, 345, 350, 362, 373, 423, 434, 491, 511, 524, 547, 552, 558, 567, 570, 612, 614, 621, 646, 666, 733, 750, 776, 779, 844], "q = (1/2, 1/2, 0)": [141, 166, 212, 217, 236, 243, 248, 265, 309, 318, 334, 336, 345, 356, 372, 395, 448, 465, 466, 480, 520, 536, 542, 564, 590, 604, 608, 618, 660, 671, 684, 707, 760, 780, 810, 853], "q = (1, 0, 1/2)": [149, 173, 201, 238, 260, 260, 280, 297, 297, 305, 308, 349, 354, 354, 399, 407, 415, 423, 477, 479, 522, 546, 554, 558, 568, 577, 587, 604, 619, 659, 664, 715, 758, 784, 784, 839], "q = (1/2, 1/2, 1/2)": [166, 201, 205, 218, 234, 244, 274, 287, 308, 341, 352, 353, 365, 386, 392, 392, 406, 415, 418, 424, 534, 543, 552, 558, 580, 590, 612, 625, 672, 677, 700, 718, 755, 774, 794, 838]}, "dispersion_cm-1": {"(ζ, 0, 0)": {"ζ = 0": [0, 0, 0, 163, 231, 258, 262, 300, 318, 338, 343, 352, 362, 369, 388, 400, 431, 463, 484, 501, 507, 509, 550, 586, 601, 601, 610, 618, 642, 645, 715, 718, 761, 764, 832, 834], "ζ = 1/2*": [106, 128, 203, 221, 239, 239, 246, 292, 307, 332, 337, 342, 353, 380, 386, 396, 444, 452, 458, 479, 525, 535, 552, 578, 594, 601, 603, 633, 644, 656, 671, 723, 770, 779, 793, 857], "ζ = 1": [135, 146, 154, 201, 244, 248, 286, 301, 312, 320, 324, 333, 345, 350, 362, 373, 423, 434, 491, 511, 524, 547, 552, 558, 567, 570, 612, 614, 621, 646, 666, 733, 750, 776, 779, 844]}, "(0, ζ, 0)": {"ζ = 0": [0, 0, 0, 163, 236, 258, 262, 300, 318, 343, 346, 350, 352, 362, 387, 431, 463, 484, 492, 507, 509, 515, 533, 550, 593, 601, 610, 618, 642, 645, 671, 715, 761, 764, 791, 834], "ζ = 1/2*": [92, 120, 175, 230, 235, 241, 272, 279, 282, 293, 336, 337, 351, 354, 370, 416, 446, 462, 488, 508, 514, 523, 534, 545, 580, 598, 604, 612, 624, 669, 688, 710, 761, 764, 792, 845], "ζ = 1": [135, 146, 154, 201, 244, 248, 286, 301, 312, 320, 324, 333, 345, 350, 362, 373, 423, 434, 491, 511, 524, 547, 552, 558, 567, 570, 612, 614, 621, 646, 666, 733, 750, 776, 779, 844]}, "(0, 0, ζ)": {"ζ = 0": [0, 0, 0, 163, 231, 262, 268, 300, 318, 338, 343, 350, 352, 362, 369, 388, 431, 463, 484, 492, 509, 533, 550, 586, 587, 601, 618, 642, 642, 671, 715, 718, 731, 761, 774, 834], "ζ = 1/4*": [76, 77, 139, 187, 213, 222, 300, 301, 311, 322, 342, 343, 365, 377, 383, 397, 403, 457, 479, 483, 507, 531, 541, 587, 588, 591, 604, 647, 655, 670, 712, 730, 732, 759, 782, 833], "ζ = 1/2": [128, 137, 167, 181, 234, 234, 247, 300, 321, 323, 338, 352, 352, 379, 408, 416, 423, 434, 439, 448, 527, 533, 545, 562, 587, 595, 602, 653, 662, 668, 706, 729, 747, 760, 789, 832]}}, "density_of_states": {"bin_width_cm-1": 50, "percent_of_modes": [0, 1, 3, 5, 8, 7, 11, 10, 7, 5, 9, 8, 8, 6, 4, 7, 3, 0]}, "mean_frequency_cm-1": 466, "mean_frequency_by_element_cm-1": {"Fe": 366, "Al": 402, "Te": 268, "O": 520}, "debye_temperature_of_the_mean_frequency_K": 895, "widest_gap_cm-1": 0, "zero_point_energy_meV_per_atom": 86.8, "vibrational_free_energy_meV_per_atom": {"50 K": 87, "100 K": 86, "200 K": 82, "298 K": 72, "600 K": 11, "1000 K": -124}, "vibrational_entropy_J_per_K_mol_atoms": {"50 K": 0.2, "100 K": 1.6, "200 K": 6.7, "298 K": 12.4, "600 K": 26.2, "1000 K": 38.0}, "isochoric_heat_capacity_J_per_K_mol_atoms": {"50 K": 0.7, "100 K": 3.9, "200 K": 11.5, "298 K": 16.5, "600 K": 22.2, "1000 K": 23.9}, "isochoric_specific_heat_at_298_K_J_per_g_K": 0.542, "mean_on_site_force_constant_N_per_m": {"Fe": 521, "Al": 288, "Te": 758, "O": 288}, "rms_displacement_along_one_axis_at_298_K_Å": {"Fe": 0.046, "Al": 0.057, "Te": 0.044, "O": 0.063}, "rms_displacement_along_one_axis_at_0_K_Å": {"Fe": 0.032, "Al": 0.042, "Te": 0.026, "O": 0.049}, "rms_displacement_by_axis_at_298_K_Å": {"Fe": {"a": 0.048, "b": 0.049, "c": 0.042}, "Al": {"a": 0.055, "b": 0.063, "c": 0.051}, "Te": {"a": 0.042, "b": 0.048, "c": 0.04}, "O": {"a": 0.065, "b": 0.067, "c": 0.056}}}, "ground_state": {"method": "r²SCAN+U", "program": "dft", "energy_above_hull_meV_per_atom": 90, "magnetic_order": "antiferromagnetic"}, "notes_on_the_results": {"notes": ["The optical frequencies at Γ are without the shift of the longitudinal modes, which takes none above the highest.", "The zone's boundary is listed only where a wave doubles the cell. The softest mode there has 67% of its kinetic energy on Te, 17% on O and 15% on Al, and moves the atoms mostly along b. Te moves furthest.", "The spectrum has no gap wider than 6 cm⁻¹.", "The forces are those of its calculated antiferromagnetic order at 0 K."]}, "run_times": {"this_property": ["r²SCAN+U single point, 102 runs (spin-polarised): from 18 s (24 atoms, 128 k-points) to 74 s (48 atoms, 64 k-points) on 16 vCPUs (AMD EPYC), summing to 65 min.", "PBEsol+U single point, 4 runs (24 atoms, spin-polarised): from 9 s (30 k-points, light settings) to 14 s (45 k-points) on 4 vCPUs (AMD EPYC), summing to 48 s.", "PBEsol+U single point (24 atoms, 175 k-points, spin-polarised): 13 s on 16 vCPUs (AMD EPYC).", "PBEsol+U search for the lowest filling of the orbitals, 2 runs (24 atoms, 12 k-points, spin-polarised, light settings): 6 to 39 s each on 4 vCPUs (AMD EPYC).", "PBEsol+U relaxation (24 atoms, 45 k-points, spin-polarised, 6 steps): 13 s on 16 vCPUs (AMD EPYC).", "PBEsol+U single point with band energies, 2 runs (24 atoms, 175 k-points, spin-polarised): 14 s (bands at 10 k-points) and 19 s (bands at 103 k-points) on 16 vCPUs (AMD EPYC).", "PBEsol+U DFPT permittivity and Born charges with their ground state (24 atoms, 120 k-points, further k-points of its own for the field's response, spin-polarised): 65 s on 16 vCPUs (AMD EPYC).", "phonopy, phonon spectrum and thermal properties from given force constants (12 atoms): 4 s on 4 vCPUs (AMD EPYC).", "phonopy, phonon density of states from given force constants (12 atoms): 3 s on 4 vCPUs (AMD EPYC).", "phonopy, phonon dispersion from given force constants (12 atoms): 2 s on 4 vCPUs (AMD EPYC).", "Together these used 18 vCPU-hours."]}}